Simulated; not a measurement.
{"material": "amorphous Sb₁₈Te₈₂", "family": "chalcogenide glasses", "design": {"Ge": 0, "As": 0, "Sb": 18, "Si": 0, "Ga": 0, "chalcogens": {"Te": 100}}, "nominal_atomic_percent": {"Sb": 18, "Te": 82.0}, "method": "A learned potential (a NEP fitted to r²SCAN-D3) cooled 16 melts of about 400 atoms from 1400 K at 0.5 K/ps in LAMMPS. The melts were cooled under 0.1 GPa, which was then released. The densities and neighbours are the potential's, at 300 K, over the 13 that stayed amorphous. The mean coordination counts an atom's neighbours, which lie within 1.18 times the sum of the covalent radii. The neighbours are counted in the same way. The rest are means over small cells, which the potential quenched faster. r²SCAN-D3 in the DFT code relaxed the atoms without spin, in a cell whose volume the potential had set, and HSE06 was run on the result. A gap lies between a cell's highest filled and lowest empty levels at Γ. The gap without tail states leaves about four orbitals per hundred atoms out of each band. The formation energy is from the elements' crystals, with no correction. The quench is many orders of magnitude faster than any real melt's, and the glass has no hydrogen or pores, so a deposited film may be denser or lighter. This composition may crystallise or unmix when it is really melted. In tests r²SCAN-D3 lowered the potential's resting cells by 20 to 75 meV/atom, so the potential's structures are approximate. No glass with Sb and without Ge was compared with measurements. In such selenides this potential has given Sb four Se at 2.72 Å, where measured Ge–Ga–Sb–Se glasses have three at 2.58 Å, so this network may be its artefact.", "check_against_measurements": {"summary": "This method's density was compared with 44 bulk chalcogenide glasses. It was 5% low on average and 12% low at worst, and a change between any two was off by 4.4% (root mean square). Between like glasses of one series it did no better than keeping the volume of an atom constant. The error follows the composition, for a reason that is unchecked. Ge–As–Se glasses with at most 25% Ge and at least 60% Se were 6 to 10% too light and GeS₂ 12%, while selenides with 33 to 40% Ge were within 2%, glasses with Ga within about 3%, and tellurides 0 to 5% too light. The number density is the same quantity over the known mean mass, so it has the same errors. No deposited film was compared, and nor was any gap, formation energy or coordination number.", "properties": {"density": {"bar": "met", "least_change_taken_as_resolved": "13%"}, "number density": {"bar": "met", "least_change_taken_as_resolved": "13%"}}}, "density_g_per_cm3": {"mean": 6.057, "standard_error": 0.008}, "atoms_per_nm3": {"mean": 28.826, "standard_error": 0.038}, "mean_coordination": {"mean": 3.025, "standard_error": 0.018}, "formation_energy_ev_per_atom": {"mean": 0.043, "standard_error": 0.004}, "r2scan_gap_ev": {"mean": 0.352, "standard_error": 0.039}, "r2scan_gap_without_tail_states_ev": {"mean": 0.842, "standard_error": 0.036}, "hse06_gap_ev": {"mean": 0.487, "standard_error": 0.05}, "hse06_gap_without_tail_states_ev": {"mean": 1.102, "standard_error": 0.044}, "each_glass_density_g_per_cm3": [6.073, 6.105, 6.063, 6.096, 6.053, 6.031, 6.061, 6.086, 6.017, 6.074, 6.023, 6.039, 6.026], "neighbours": {"Sb": {"Sb": {"number": 0.004, "distance_angstrom": 2.982}, "Te": {"number": 4.163, "distance_angstrom": 3.007}}, "Te": {"Sb": {"number": 0.914, "distance_angstrom": 3.007}, "Te": {"number": 1.86, "distance_angstrom": 2.977}}}, "small_cells": {"asked": 6, "relaxed": 6, "with_hse06": 6, "whose_relaxation_ended_early": 0, "with_crystalline_order": 0}, "run_times": ["a learned potential's quench at 0.5 K/ps in LAMMPS, 4 melts to a run, 4 runs (400 atoms): 7,169 to 7,253 s each on 4 vCPUs (AMD EPYC).", "a learned potential's quench of 6 small cells in LAMMPS (79 atoms): 345 s on 4 vCPUs (AMD EPYC).", "r²SCAN-D3 relaxation, 6 runs (78 to 79 atoms): 245 to 632 s each on 16 vCPUs (AMD EPYC, Intel Xeon).", "r²SCAN-D3 single point, 6 runs (78 to 79 atoms): 10 to 37 s each on 16 vCPUs (AMD EPYC, Intel Xeon).", "HSE06 single point, 6 runs (78 to 79 atoms): 29 to 48 s each on 16 vCPUs (AMD EPYC)."]}